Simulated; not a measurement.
{"formula": "Al2SnO4F2", "space_group": "Pnma", "property": "band gap", "method": {"name": "HSE06, without phonons or spin–orbit coupling, but for the values that name the coupling", "program": "dft", "known_error": "In our tests on crystals other than halides to which it gave 4 to 6 eV, HSE06 missed 14 measured band gaps by 0.4 eV on average, nearly always too narrow, and 28 edges of absorption by as much, either way."}, "notes": ["The change that spin–orbit coupling makes to the gap is from HSE06 made self-consistent with it."], "structure": {"cell": {"a": 9.38, "b": 8.683, "c": 4.948}, "sites": [["Al", "8d", 0.1293, 0.0812, 0.0737], ["Sn", "4c", 0.4385, 0.25, 0.9156], ["O", "4c", 0.0401, 0.25, 0.2464], ["O", "4c", 0.2309, 0.25, 0.9363], ["O", "8d", 0.0089, 0.5708, 0.2042], ["F", "8d", 0.2464, 0.5492, 0.8643]], "relaxed_in": "r²SCAN", "starting_structure": "a calculated one from the Open Quantum Materials Database"}, "values": {"band_gap_eV": 4.95, "gap_type": "direct", "valence_top_at": "Γ", "conduction_bottom_at": "Γ", "least_direct_gap_eV": 4.95, "band_gap_with_spin_orbit_eV": 4.95, "least_direct_gap_with_spin_orbit_eV": 4.95}, "ground_state": {"method": "r²SCAN", "program": "dft", "energy_above_hull_meV_per_atom": 72, "band_gap_eV": 3.76, "band_gap_with_spin_orbit_eV": 3.76, "magnetic_order": "none"}, "run_times": {"this_property": ["HSE06 single point with band energies (36 atoms, 16 k-points, bands at 4 k-points): 44 s on 16 vCPUs (Intel Xeon).", "HSE06 single point (36 atoms, 8 k-points): 10 s on 16 vCPUs (AMD EPYC).", "HSE06+SOC single point (36 atoms, 8 k-points): 2.8 min on 16 vCPUs (Intel Xeon).", "Together these used 59 vCPU-minutes."]}}